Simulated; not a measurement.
{"formula": "Rb(NH3)2I", "space_group": "C2/c", "property": "refractive index and optical absorption", "method": {"name": "r²SCAN+rVV10 by independent particles, moved to HSE06's gap, without excitons, local fields, phonons or spin–orbit coupling", "program": "dft", "known_error": "In our tests on 54 crystals with direct gaps over 1.2 eV, it missed the refractive index measured below the gap by 3% on average, while Abbe numbers were about a quarter too high, and absorption near the edge was often only half the measured."}, "notes": ["Local fields would lower the index and the absorption most for light polarised perpendicular to its layers. In our tests on four layered semiconductors, that index less the one within the layers was 0.2 to 0.6 too high, so a large birefringence may be half the real one, and a small one many times too small or of the wrong sign. If p, d or f levels of I form a band edge, spin–orbit coupling mixes them, which can shrink the spread between polarisations.", "The onsets rest on HSE06's gap, which is too narrow in such halides, and leave out excitons, which lower a real edge and so take back part of that error. In our tests on five, that gap lay from 1.5 eV under the measured edge of absorption to 0.3 above it.", "The remaining notes are on the crystal's structure and ground state.", "The gap in r²SCAN+rVV10 is typically 20 to 30% too narrow, by our tests.", "With spin–orbit coupling a gap in r²SCAN+rVV10 is usually too narrow, so it needn't be nearer the real one than the gap without."], "caution": "Some of these results are doubtful; see the notes after them.", "values": {"refractive_index_at_long_wavelengths": 1.65, "electronic_permittivity": 2.74, "refractive_index_at_589_nm": 1.68, "refractive_index_at_589_nm_by_polarisation": {"nearly perpendicular to the bc plane": 1.66, "along b": 1.68, "at 3° from c": 1.71}, "birefringence_at_long_wavelengths": 0.04, "birefringence_at_589_nm": 0.045, "abbe_number": 31, "onset_of_direct_absorption_at_1_per_μm_eV": 4.84, "onset_above_band_gap_eV": 0.07, "onset_of_direct_absorption_at_10_per_μm_eV": 5.6, "direct_absorption_at_589_nm_per_μm": 0, "efficiency_of_an_ideal_solar_cell_0.5_μm_thick_by_direct_absorption_percent": 0.0}, "structure": {"cell": {"a": 6.649, "b": 14.97, "c": 7.118, "beta": 121.79}, "sites": [["Rb", "4e", 0, 0.0027, 0.25], ["N", "8f", 0.1895, 0.1488, 0.604], ["H", "8f", 0.0672, 0.1975, 0.5672], ["H", "8f", 0.2249, 0.3347, 0.4748], ["H", "8f", 0.1902, 0.3447, 0.231], ["I", "4e", 0, 0.6212, 0.25]], "relaxed_in": "r²SCAN+rVV10", "starting_structure": "a calculated one from the Alexandria database"}, "ground_state": {"method": "r²SCAN+rVV10", "program": "dft", "energy_above_hull_meV_per_atom": 10, "magnetic_order": "none"}, "notes_on_the_results": {"notes": ["Every transition is moved up by 0.62 eV, which makes the least direct gap 4.77 eV, as in HSE06. That is also its band gap.", "The transition across r²SCAN+rVV10's least direct gap, at Γ, is allowed: its Kane energy 2|p|²/m is 1.92 eV, as a mean over polarisations. Another strong transition lies only 0.15 eV higher, and isn't counted.", "Some polarisation reaches 1 per μm at 4.78 eV, and at 5.08 eV all of them do, a spread of 0.30 eV. The first polarisation lies along b and the last at 14° from a, 90° apart.", "Up to 12 eV, the mean ε₂, smoothed by 0.1 eV, has peaks of 3.6 at 7.2 eV, 3.8 at 7.8 eV and 3.5 at 8.8 eV.", "Spin–orbit coupling, which is left out, narrows the least direct gap by 0.25 eV, and may move the onsets by as much."]}, "run_times": {"this_property": ["HSE06 single point with band energies (20 atoms, 20 k-points, bands at 3 k-points): 15 s on 16 vCPUs (Intel Xeon).", "r²SCAN+rVV10 single point with independent-particle optics (20 atoms, 60 k-points, 106 bands, k·p interpolation between the k-points): 18 s on 16 vCPUs (Intel Xeon).", "r²SCAN+rVV10 single point with independent-particle optics (20 atoms, 60 k-points, 1 k-point for the optics, 36 empty bands): 20 s on 16 vCPUs (Intel Xeon).", "Together these used 14 vCPU-minutes."]}}